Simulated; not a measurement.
{"formula": "La3HfPd12", "space_group": "P4/mmm", "property": "electric field gradients and quadrupole couplings", "method": {"name": "r²SCAN", "program": "dft", "known_error": "In our tests on 74 crystals, 83 quadrupole couplings of various elements lay typically 10% from the measured ones, and within 25% four times in five, though small ones can be far off."}, "notes": ["Spin–orbit coupling is left out, which can move the gradients at and beside Hf. In our tests it moved some heavy elements' by next to nothing, and Bi's in Bi₂Se₃ by over half."], "caution": "Some of these results are doubtful; see the notes after them.", "values": {"sites": null}, "structure": {"cell": {"a": 4.144, "c": 16.6}, "sites": [["La", "1a", 0, 0, 0], ["La", "2g", 0, 0, 0.2548], ["Hf", "1b", 0, 0, 0.5], ["Pd", "1c", 0.5, 0.5, 0], ["Pd", "1d", 0.5, 0.5, 0.5], ["Pd", "2h", 0.5, 0.5, 0.2583], ["Pd", "4i", 0, 0.5, 0.1286], ["Pd", "4i", 0, 0.5, 0.3877]], "relaxed_in": "r²SCAN", "starting_structure": "a calculated one from the Alexandria database"}, "ground_state": {"method": "r²SCAN", "program": "dft", "energy_above_hull_meV_per_atom": 6, "magnetic_order": "none"}, "notes_on_the_results": {"notes": ["The gradients are for atoms at rest. Vzz is the tensor's principal value of largest size, in 10²¹ V/m², and η its asymmetry. C_Q is the size of eQVzz/h, for ¹³⁹La, which has spin 7/2 and Q = +206 mb (Stone, IAEA, INDC(NDS)-0833, 2021). A site's number counts its element's sites in the structure's order. None is given as a value, since a gradient at La didn't settle.", "The gradient at La1 didn't settle, since its Vzz of about −0.96 changes by 0.46 on a coarser mesh of k-points.", "At La2, Vzz = −0.81 along c and η = 0, so ¹³⁹La has C_Q = 4.05 MHz and its highest NQR line at 0.868 MHz. A coarser mesh of k-points changes it by 12%.", "Vzz at other sites: Hf −2.87, Pd1 −13.6, Pd2 −8.24, Pd3 −13.6, Pd4 −12.7, Pd5 −11.4.", "At another element's site that isn't called unsure, a coarser mesh of k-points may change the gradient by up to a quarter, or by 0.04 × 10²¹ V/m² where it is small."]}, "run_times": {"this_property": ["r²SCAN single point with electric field gradients (16 atoms, 676 k-points): 20 s on 16 vCPUs (AMD EPYC).", "r²SCAN single point with electric field gradients (16 atoms, 288 k-points): 85 s on 4 vCPUs (Intel Xeon).", "Together these used 11 vCPU-minutes."]}}